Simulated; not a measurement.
{"formula": "DyH3", "space_group": "P-3c1", "property": "Seebeck coefficient against doping and temperature", "of": {"carriers": "holes"}, "method": {"name": "Boltzmann equation at a constant relaxation time, on r²SCAN's bands with spin–orbit coupling", "program": "VASP 6.6.1 and BoltzTraP2 26.3.1", "known_error": "In our tests on six undoped semimetals at 300 K, it had the wrong sign in four, and missed the measured coefficients by 9 to 177 μV/K. In later tests with our DFT code on ScAs and WSi₂, whose bands overlap by over 1 eV, it had the right signs, and missed their small coefficients by up to 7 μV/K. In our tests on 18 doped crystals with gaps under 1 eV in r²SCAN, it missed 76 measured coefficients by 24 μV/K in the median, and nine in ten by under 100."}, "notes": ["The bands are VASP's, with its own PAW files, since our DFT code can't give spin–orbit coupling with the PAW files that we made to hold 4f in the core. So their gap without the coupling can differ from the ground state's.", "BoltzTraP2 interpolated the bands from 76 k-points that symmetry leaves distinct, and misses further points near the edges by about 3 meV.", "The undoped values hang on the gap, and the coefficient above all on the assumption that electrons and holes have the same relaxation time.", "Each mass is that of one parabolic band with as many holes and the same conductivity or Seebeck coefficient. Those are of the holes alone, and count the undoped crystal's own among them.", "The values without an axis are for grains of all orientations side by side.", "While one sign of carrier conducts, the coefficient depends on how the relaxation time changes with energy, and not on its length. The second set of values has scattering in proportion to the density of states, which in doped crystals missed measurements by more, nearly always falling short, and sometimes had the wrong sign.", "Doping only moves the Fermi level in the static crystal's bands, which is crude at 10²¹ per cm³. Phonon drag and polarons are left out, and whether the crystal can be so doped or so heated isn't calculated.", "The remaining notes are on the crystal's structure and ground state.", "Dy is calculated as trivalent, with its 4f electrons held in the core, so their moment and levels are left out. Its PAW file is pslibrary's, regenerated with an added f projector that was set by agreement with VASP."], "caution": "Some of these results are doubtful; see the notes after them.", "structure": {"cell": {"a": 6.312, "c": 6.585}, "sites": [["Dy", "6f", 0.3373, 0, 0.25], ["H", "2a", 0, 0, 0.25], ["H", "4d", "1/3", "2/3", 0.1873], ["H", "12g", 0.0313, 0.3523, 0.9089]], "relaxed_in": "r²SCAN", "starting_structure": "a calculated one from the Materials Project"}, "values": {"net_doping_per_cm3": [1e+18, 1e+19, 1e+20, 1e+21], "seebeck_coefficient_microvolt_per_K": {"300 K": [18, 66, 48, null], "600 K": [16, 47, 88, null], "900 K": [15, 35, 106, null]}, "seebeck_coefficient_with_scattering_by_density_of_states_microvolt_per_K": {"300 K": [40, 65, 30, null], "600 K": [38, 53, 56, null], "900 K": [36, 46, 69, null]}, "seebeck_coefficient_by_axis_microvolt_per_K": {"a": {"300 K": [9, 60, 49, null], "600 K": [7, 38, 88, null], "900 K": [6, 27, 106, null]}, "c": {"300 K": [34, 77, 48, null], "600 K": [34, 62, 87, null], "900 K": [33, 51, 107, null]}}, "conductivity_over_relaxation_time_1e18_per_ohm_m_s": {"300 K": [1.3, 1.5, 7.8, null], "600 K": [2.7, 2.8, 7.9, null], "900 K": [4.4, 4.5, 8.3, null]}, "conductivity_over_relaxation_time_by_axis_1e18_per_ohm_m_s": {"a": {"300 K": [1.3, 1.4, 7.5, null], "600 K": [2.6, 2.7, 7.5, null], "900 K": [4.3, 4.4, 8.0, null]}, "c": {"300 K": [1.3, 1.6, 8.5, null], "600 K": [2.7, 2.9, 8.5, null], "900 K": [4.4, 4.6, 8.9, null]}}, "undoped_seebeck_coefficient_microvolt_per_K": {"300 K": 11, "600 K": 13, "900 K": 13}, "undoped_seebeck_coefficient_with_scattering_by_density_of_states_microvolt_per_K": {"300 K": 36, "600 K": 36, "900 K": 35}, "undoped_seebeck_coefficient_by_axis_microvolt_per_K": {"a": {"300 K": 2, "600 K": 3, "900 K": 4}, "c": {"300 K": 28, "600 K": 31, "900 K": 30}}, "undoped_conductivity_over_relaxation_time_1e18_per_ohm_m_s": {"300 K": 1.3, "600 K": 2.7, "900 K": 4.4}, "undoped_conductivity_over_relaxation_time_by_axis_1e18_per_ohm_m_s": {"a": {"300 K": 1.3, "600 K": 2.6, "900 K": 4.3}, "c": {"300 K": 1.3, "600 K": 2.7, "900 K": 4.4}}, "undoped_carriers_of_each_sign_per_cm3": {"300 K": 8.5e+18, "600 K": 1.8e+19, "900 K": 3.1e+19}, "fermi_level_below_the_valence_band_top_eV": {"300 K": [0.01, 0.03, 0.2, null], "600 K": [0.01, 0.03, 0.19, null], "900 K": [0.02, 0.03, 0.18, null]}, "conductivity_mass_in_electron_masses": {"300 K": [0.34, 0.34, 0.36, null], "600 K": [0.35, 0.35, 0.36, null], "900 K": [0.36, 0.36, 0.37, null]}, "seebeck_mass_in_electron_masses": {"300 K": [0.37, 0.35, 0.35, null], "600 K": [0.35, 0.35, 0.35, null], "900 K": [0.35, 0.35, 0.35, null]}, "highest_power_factor_over_relaxation_time_1e10_W_per_m_K2_s": {"300 K": 2.0, "600 K": 6.1, "900 K": 11}, "doping_at_that_power_factor_per_cm3": {"300 K": 5e+19, "600 K": 1e+20, "900 K": 2e+20}, "seebeck_coefficient_at_that_power_factor_microvolt_per_K": {"300 K": 71, "600 K": 83, "900 K": 87}, "with_a_coefficient_of_at_least_100_microvolt_per_K": {"highest_power_factor_over_relaxation_time_1e10_W_per_m_K2_s": {"600 K": 5.3, "900 K": 11}, "doping_at_that_power_factor_per_cm3": {"600 K": 6e+19, "900 K": 1e+20}, "seebeck_coefficient_at_that_power_factor_microvolt_per_K": {"600 K": 100, "900 K": 100}}, "gap_of_these_bands_eV": 0.0}, "ground_state": {"method": "r²SCAN", "program": "our DFT code", "energy_above_hull_meV_per_atom": 0, "magnetic_order_without_4f_moments": "none"}, "notes_on_the_results": {"notes": ["The undoped crystal's own electrons and holes change the coefficient by 10 μV/K or more up to 10¹⁹ per cm³ at 300 K, up to 10¹⁹ at 600 K and up to 10²⁰ at 900 K, and the second set's often at heavier doping and lower temperature too. Those values hang on the gap, and on giving electrons and holes the same relaxation time. r²SCAN can close a real gap. In our DFT code and without spin–orbit coupling, HSE06 gives these bands a gap of 0.22 eV.", "The bands have next to no gap or overlap, against a gap or overlap of under 0.05 eV without spin–orbit coupling. A narrow gap or an overlap can change much with the method, and these results with it. The 4f electrons of Dy are held in the core. That leaves out their moments, which would scatter the carriers, and their levels, which may lie in the gap and trap them.", "Within 0.3 eV of their top, the valence bands have maxima at a point near k = (0.03, 0.01, 0) (one valley). Here k is in the reciprocal axes of the conventional cell. Valleys with a barrier of under 15 meV between them count as one.", "If the real crystal has a gap, even HSE06 may leave it too narrow or closed, since the structure was relaxed without one, which can move the bonds that set it.", "A null Seebeck coefficient at one doping is where the Fermi level would lie over 0.5 eV beyond the gap, which wasn't calculated.", "The highest power factor is sought among the dopings of 10¹⁷ to 10²¹ per cm³ that give the coefficient the carriers' own sign, and leave the Fermi level within 0.5 eV of the gap. At 300, 600 and 900 K its coefficient is under 100 μV/K in size, so the carriers' own conduction of heat would leave a poor thermoelectric.", "The remaining notes are on the crystal's structure and ground state.", "The ground state's bands, in r²SCAN, touch or overlap only slightly, and that functional can close a real gap."]}, "run_times": {"this_property": ["VASP, r²SCAN single point (24 atoms, 3×3×3 k-mesh, light settings): 67 s on 4 vCPUs (AMD EPYC).", "VASP, r²SCAN single point (24 atoms, 288 k-points): 1.8 min on 16 vCPUs (AMD EPYC).", "VASP, r²SCAN single point with band energies, 2 runs (24 atoms, 243 k-points): 2.6 min (bands at 30 k-points) and 8.8 min (bands at 364 k-points) on 16 vCPUs.", "VASP, r²SCAN+SOC single point with band energies, 3 runs (24 atoms, 336 k-points): from 15 min to 24 min (both of those: bands at 27 k-points) on 16 vCPUs, summing to 60 min.", "BoltzTraP2, band interpolation and Boltzmann transport (24 atoms, 4 bands, 76 irreducible k-points): 3 s on 4 vCPUs (Intel Xeon).", "BoltzTraP2, band interpolation and search for valleys (24 atoms, 4 bands, 76 irreducible k-points): 2 s on 4 vCPUs (Intel Xeon).", "Together these used 20 vCPU-hours."]}}